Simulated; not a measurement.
{"title": "Further dissociation, on bare α-Al₂O₃(0001): first ZnEt₂ dissociates at its bond to Et; and in this step the fragment gives Et to the face", "sort": "further dissociation", "process": "Steps of this sort occur in chemical vapour and atomic layer deposition. These molecules and this surface are one of many combinations that were calculated for comparison, and need not be a working process.", "equation": "ZnEt* → Zn* + Et*", "notation": "A star marks what is bound to the surface. Et is ethyl.", "surface": "bare α-Al₂O₃(0001), carrying the product of ZnEt₂ → ZnEt* + Et*. Its Zn atom is bonded to three O of the face's own", "molecules": ["ZnEt₂, diethylzinc (DEZ)"], "series": [{"series": "on several surfaces: first ZnEt₂ dissociates at its bond to Et; and in this step the fragment gives Et to the face", "what_changes": "the surface", "here": "bare α-Al₂O₃(0001)"}, {"series": "on bare α-Al₂O₃(0001): ZnEt₂ loses one Et after another, the first as it arrives from the gas", "what_changes": "the number of ligands already lost", "here": 1}], "method": {"slab": "The slab was cut from the bulk crystal, with 4 Al–O₃–Al layers, of which the lowest is held. Its back is bare and relaxed. The cell has r²SCAN+rVV10's own lattice constants. For this record DFT relaxed all but the 35 held atoms of the slab's 155 (Al₅₆ZnC₄H₁₀O₈₄), in a periodic cell of 12.58 by 12.58 Å at 120° (1.37 nm²) that is 25 Å high. Any DFT that went into making the slab beforehand, as for its lattice constants, was done in our DFT code, another plane-wave PAW code.", "dft": "Plane-wave PAW DFT in VASP 6.6.1, with a cutoff of 500 eV, the Γ point alone, Gaussian smearing of 0.01 eV and a dipole correction. The PAW datasets are VASP's Al, C_GW_new, H_GW, O_GW_new and Zn_GW, whose projectors are applied in real space on slabs. Structures were converged on r²SCAN+rVV10's own forces, to 0.03 eV/Å unless a doubt says otherwise, by our optimiser, in which a learned potential only chooses the next point. Each energy is then a single point from a fresh start, with its total moment held at a whole number. Where a closed shell on a slab had orbitals that polarise easily, or a narrow gap, a start with opposed moments was tried too, and a triplet if that won, if the gap was narrow or, in r²SCAN+rVV10, if one atom had filled and empty levels close together. A molecule with a small gap was tried at other total moments. Other methods began from r²SCAN+rVV10's moments, and on a slab kept an open shell's total. The lowest state is given, and that search can miss a lower one. The values in HSE06-D3(BJ), rev-vdW-DF2 and RPBE are such single points on r²SCAN+rVV10's structures, and not those methods' own minima or saddles. RPBE has no dispersion term, so can put a state that dispersion binds, as it does a large adsorbed molecule, far too high. Short launches in RPBE start each run, seed its spins, and print the charges of r²SCAN+rVV10's orbitals, which they then hold still. Their energies and forces, of which VASP can warn, aren't used.", "search": "Paths were searched with the potential PET-MAD (PET-MAD-S 1.6, learned from r²SCAN without spin), with D3(BJ) added. From 6 choices of reacting atoms it relaxed 219 poses with the bonds half made, tried to climb from 33 of them to saddles, and drove the bonds from 20 other starts, and found 9 paths, repeats included. The choices were of these sorts: towards an Al atom bonded to three O, with the Zn brought to an O atom bonded to three Al; towards an Al atom bonded to three O; towards an Al atom bonded to five O, with the Zn brought to an O atom bonded to three Al; towards an Al atom bonded to five O. A second learned potential made 161 further searches for saddles. 4 of the lowest paths were then tried in DFT. The record gives one that runs downhill from the gas if there is one, and otherwise the lowest, preferring those without side reactions. Each saddle has a negative curvature in DFT, and was followed down on both sides. A lower path, or another reaction altogether, may exist.", "zero_point_terms": "They are harmonic, from the vibrations of 18 atoms at and around the reacting bonds, with all the others held. Each is for r²SCAN+rVV10's own states, and needn't suit a method whose value is between others. DFT's are from central differences of 0.03 Å, which soften the turning of an X–H, so that a free H₂'s or HF's reads up to about 200i cm⁻¹. "}, "known_errors": ["This sort of step hasn't been checked against measurements. Where 17 of our saddles' energies from the gas were set against experiments, mostly for small molecules on silicon and metals, r²SCAN+rVV10 was off by 0.38 eV on average (70% of their mean size), and too low in 16. On the same structures the error was 0.30 eV (55%) in rev-vdW-DF2, 0.28 eV (51%) in RPBE. These checks, and any counts of repeated searches, are from calculations in our DFT code, another code. On our DFT code's structures for 81 cases, VASP's barriers and energies differed from that code's by a mean 0.016 eV in r²SCAN+rVV10 (1.4% of their mean size), by 0.009 eV or less in HSE06-D3(BJ) and RPBE (under 1%), and by 0.031 eV in rev-vdW-DF2 (3%). In the 38 quickest of 64 cases that were repeated whole, r²SCAN+rVV10's values differed by a median 0.013 eV (1%). But three of those searches ended with another path or site, and had values up to fourfold, or 1.5 eV, apart.", "In 97 random steps of this kind, searched with one potential, a second search with twice the tries found a path more than 0.1 eV lower, or one with no barrier, in 16, where barriers averaged 0.9 eV. Three slower ones hadn't ended, and neither search can find a mechanism that wasn't among its routes.", "In our DFT code, a finer k-mesh moved barriers and reaction energies by under 0.01 eV on average (under 1%), and by 0.17 eV at most.", "Energies are electronic ones, extrapolated to no smearing, with no zero-point, thermal or entropy terms and no spin–orbit coupling. They hold for this slab and coverage, and the slab's size wasn't varied for this case."], "doubts": ["Some of these results are doubtful; see the notes after them."], "reacting_bonds": {"site_and_mechanism": "towards an Al atom bonded to three O, with the Zn brought to an O atom bonded to three Al (as the search began, since a pair that it drew together doesn't meet on the path)", "bonds_to_form": ["C150–Al134"], "bonds_to_break": ["Zn141–C150"], "pairs_that_the_search_drew_together": ["Zn141–O117"]}, "outcome": "One saddle was found on the path.", "values": [{"quantity": "barrier, for a part of the step", "definition": "The energy of the saddle less that of the surface before the step. The path itself starts 0.04 eV above the latter, and no barrier between those two was calculated.", "eV": null}, {"quantity": "reverse barrier, for a part of the step", "definition": "The energy of the saddle less that of intermediate 1.", "eV": null}, {"quantity": "reaction energy", "definition": "The energy of the path's end less that of the surface before the step. It's negative where the step releases energy. The product is the minimum in which this path ends, and may not be the lowest.", "eV": {"r²SCAN+rVV10": 0.43, "HSE06-D3(BJ)": 0.42, "rev-vdW-DF2": 0.49, "RPBE": 0.44}, "agreement": "The slab's 3 methods with dispersion agree on the sign, and span 0.07 eV, or 16% of r²SCAN+rVV10's value. RPBE, without dispersion, has the same sign as r²SCAN+rVV10.", "zero_point_term_to_add_eV": {"r²SCAN+rVV10": -0.03}}], "notes": ["Where two minima follow each other on the path, the saddle between them wasn't located. They can differ in conformation or in bonding.", "A separate search over sites and conformers found no product of this equation alone that lies more than 0.05 eV below this path's.", "No rate is given, since the barrier or the vibrations that were calculated don't support one.", "HSE06-D3(BJ)'s exact exchange is on VASP's coarser grid (PRECFOCK = Fast). "], "states": {"about": "All of these are r²SCAN+rVV10's, unless a key names another method. An atom's number is its place in the cell, and a bonded neighbour is any atom within about 1.3 times the sum of the covalent radii, which at a saddle can be a mere contact. Energies count from the surface before the step, with any arriving gas far away. An imaginary wavenumber is from DFT's curvature along a direction that the optimiser's model gave, so its size is roughly a lower limit. A slab's gap and edges are those of the whole thin slab at its k-points, surface states and underside included, so they aren't the material's own. The dipole is the whole cell's, and is positive where its positive end is on top. Bader's charges are from VASP's smooth valence density, in basins that critic2 found, and in tests lay up to 0.23 e from those of our DFT code (about 6% of Si's, and 10% of H's). ", "in_order": [{"state": "the surface before the step", "is": "a minimum", "energy_eV": 0.0, "lengths_Å": {"C150–Al134": 3.29, "Zn141–C150": 1.95, "Zn141–O117": 3.48}, "bonded_neighbours_Å": {"O117": "Al138 1.73, Al106 1.78, Al103 1.87", "Al134": "O113 1.69, O121 1.70, O132 1.73, H151 2.03, C149 2.40", "Zn141": "C150 1.95, O125 1.98, O118 2.14, O132 2.16", "C150": "H155 1.09, H154 1.09, C149 1.53, Zn141 1.95"}, "bader_charges_e": {"O117": -1.64, "Al134": 2.46, "Zn141": 1.06, "C150": -0.23}, "gap_eV": {"r²SCAN+rVV10": 4.22, "HSE06-D3(BJ)": 4.96}, "band_edges_from_the_vacuum_eV": {"r²SCAN+rVV10": {"highest_filled": -5.72, "lowest_empty": -1.51}, "HSE06-D3(BJ)": {"highest_filled": -6.36, "lowest_empty": -1.4}}, "dipole_e_Å": -0.19}, {"state": "the path's start", "is": "a minimum", "energy_eV": 0.04, "lengths_Å": {"C150–Al134": 3.3, "Zn141–C150": 1.95, "Zn141–O117": 3.45}}, {"state": "the saddle", "is": "a saddle", "lengths_Å": {"C150–Al134": 2.3, "Zn141–C150": 2.1, "Zn141–O117": 3.58}, "angles_deg": {"Zn141–C150–Al134": 74}, "bonded_neighbours_Å": {"O117": "Al138 1.72, Al106 1.78, Al103 1.87", "Al134": "O121 1.72, O113 1.73, O132 1.76, C150 2.30, C149 2.36", "Zn141": "O118 2.02, O132 2.03, O125 2.12, C150 2.10", "C150": "H155 1.09, H154 1.10, C149 1.57, Zn141 2.10, Al134 2.30"}, "bader_charges_e": {"O117": -1.65, "Al134": 2.47, "Zn141": 1.2, "C150": -0.5}, "gap_eV": {"r²SCAN+rVV10": 4.54, "HSE06-D3(BJ)": 5.4}, "dipole_e_Å": 0.12}, {"state": "intermediate 1", "is": "a minimum", "energy_eV": 0.36, "lengths_Å": {"C150–Al134": 2.1, "Zn141–C150": 2.22, "Zn141–O117": 3.58}, "bonded_neighbours_Å": {"O117": "Al138 1.72, Al106 1.78, Al103 1.87", "Al134": "O121 1.72, O113 1.73, O132 1.77, C150 2.10", "Zn141": "O118 1.99, O132 2.01, O125 2.12, C150 2.22", "C150": "H154 1.11, H155 1.11, C149 1.54, Al134 2.10, Zn141 2.22"}, "bader_charges_e": {"O117": -1.65, "Al134": 2.45, "Zn141": 1.25, "C150": -0.6}, "gap_eV": {"r²SCAN+rVV10": 4.31, "HSE06-D3(BJ)": 5.28}, "dipole_e_Å": 0.1, "other_bonds_since_the_reactants": "Al134–C149 and Al134–H151 parted"}, {"state": "the path's end", "is": "a minimum", "energy_eV": 0.43, "lengths_Å": {"C150–Al134": 1.99, "Zn141–C150": 2.83, "Zn141–O117": 3.44}, "bonded_neighbours_Å": {"O117": "Al138 1.73, Al106 1.78, Al103 1.88", "Al134": "O113 1.73, O121 1.74, O132 1.82, C150 1.99", "Zn141": "H146 1.80, O132 1.95, O125 1.99, O118 2.00, C142 2.32", "C150": "H154 1.10, H155 1.10, C149 1.55, Al134 1.99"}, "bader_charges_e": {"O117": -1.65, "Al134": 2.43, "Zn141": 1.29, "C150": -0.56}, "gap_eV": {"r²SCAN+rVV10": 3.95, "HSE06-D3(BJ)": 4.96}, "dipole_e_Å": 0.04, "other_bonds_since_the_reactants": "Zn141–C142 and Zn141–H146 formed, and Al134–H151 parted"}]}, "structures": {"about": "Positions in Å of the reacting groups and the atoms that hold them, with the vacuum along +z. The slab is periodic in its plane, so two bonded atoms may be printed a cell apart. The minima and saddles are r²SCAN+rVV10's.", "the path's start": "Al103 5.41 8.29 11.51; Al106 6.30 10.89 11.76; O113 8.76 12.89 12.60; O117 5.15 9.81 12.57; O118 4.20 14.40 12.64; O121 6.89 15.10 12.61; O125 3.36 12.01 12.63; O132 5.90 12.46 12.58; Al134 7.23 13.48 13.00; Al138 3.56 10.33 12.13; Zn141 4.41 12.82 14.09; C142 1.78 13.75 15.80; H146 2.29 12.81 15.57; C149 6.93 13.15 15.36; C150 5.48 12.85 15.72; H151 7.03 14.16 14.89; H154 5.43 11.88 16.22; H155 5.10 13.59 16.42", "the saddle": "Al103 5.41 8.29 11.50; Al106 6.31 10.88 11.73; O113 8.70 12.90 12.60; O117 5.15 9.81 12.56; O118 4.21 14.43 12.59; O121 6.89 15.10 12.60; O125 3.40 12.05 12.66; O132 5.92 12.46 12.49; Al134 7.17 13.50 13.15; Al138 3.56 10.36 12.19; Zn141 4.69 13.06 13.99; C142 2.57 13.36 15.72; H146 3.44 12.69 15.52; C149 7.83 13.55 15.42; C150 6.27 13.59 15.27; H151 8.36 14.30 14.80; H154 5.92 12.90 16.05; H155 5.94 14.59 15.56", "the path's end": "Al103 5.42 8.29 11.52; Al106 6.31 10.90 11.77; O113 8.73 12.90 12.59; O117 5.15 9.82 12.58; O118 4.21 14.41 12.62; O121 6.91 15.08 12.55; O125 3.37 12.01 12.61; O132 5.90 12.47 12.60; Al134 7.24 13.52 13.25; Al138 3.57 10.32 12.10; Zn141 4.54 12.93 13.92; C142 3.10 13.35 15.70; H146 4.22 13.09 15.68; C149 8.21 14.36 15.75; C150 6.97 13.59 15.22; H151 8.29 15.34 15.28; H154 6.91 12.62 15.73; H155 6.09 14.17 15.54"}, "notes_on_the_results": {"doubts": ["Zn141–C150 parted between intermediate 1 and the path's end, where no saddle was located, so the saddles given are those of other parts of the step."]}, "run_times": ["search for the lowest product with the learned potential PET-MAD and D3(BJ), 2 runs (155 atoms): 727 to 732 s each on 16 vCPUs (AMD EPYC, Intel Xeon).", "first guesses at the step's saddles with the learned potential PET-MAD and D3(BJ), 2 runs (155 atoms): 709 to 726 s each on 16 vCPUs (AMD EPYC).", "relaxations with a learned potential, and not DFT, 2 runs (155 atoms): 34 to 72 s each on one shared H100.", "checks of the proposed structures with the learned potential PET-MAD and D3(BJ), 3 runs (155 atoms): 23 to 108 s each on 8 vCPUs (AMD EPYC, Intel Xeon).", "r²SCAN+rVV10 relaxation in VASP, with the learned potential PET-MAD choosing the steps, 10 runs (140 to 155 atoms): 329 to 935 s each on 32 vCPUs (AMD EPYC, Intel Xeon).", "r²SCAN+rVV10 single point in VASP, after a rough start in RPBE, 14 runs (140 to 155 atoms): 328 to 496 s each on 32 vCPUs (AMD EPYC, Intel Xeon).", "r²SCAN+rVV10 relaxation of a molecule in VASP, with the learned potential PET-MAD choosing the steps, 3 runs (15 atoms): 373 to 7,446 s each on 8 vCPUs (AMD EPYC).", "r²SCAN+rVV10 single point of a molecule in VASP, after a rough start in RPBE (15 atoms): 295 s on 8 vCPUs (AMD EPYC).", "search for the step's paths with the learned potential PET-MAD and D3(BJ) (155 atoms): 9,434 s on 16 vCPUs (Intel Xeon).", "searches for saddles and their ends with a learned potential, and not DFT, 3 runs (155 atoms): 30 to 468 s each on one shared H100.", "turning groups about their bonds, with no energies: 2 s on 4 vCPUs (Intel Xeon).", "r²SCAN+rVV10 search for saddles and their ends in VASP, with the learned potential PET-MAD choosing the steps (155 atoms): 52,586 s on 32 vCPUs (Intel Xeon).", "rev-vdW-DF2 single point in VASP, after a rough start in RPBE, 4 runs (155 atoms): 347 to 684 s each on 16 vCPUs (AMD EPYC, Intel Xeon).", "RPBE single point in VASP, after a rough start in RPBE, 4 runs (155 atoms): 295 to 607 s each on 16 vCPUs (AMD EPYC, Intel Xeon).", "HSE06-D3(BJ) single point in VASP, after a rough start in RPBE, 4 runs (155 atoms): 615 to 957 s each on 32 vCPUs (AMD EPYC).", "r²SCAN+rVV10 force constants by finite differences in VASP, 4 runs (155 atoms): 12,148 to 14,835 s each on 32 vCPUs (AMD EPYC, Intel Xeon)."]}